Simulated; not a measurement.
{"formula": "MnO", "space_group": "Fm-3m", "property": "sound speeds, the Debye temperature, and rough estimates of the thermal conductivity", "method": {"name": "Christoffel's equation for sound, starting from the crystal as relaxed in r²SCAN+U (U = 1.7 eV on Mn)", "program": "dft", "run_in": "r²SCAN+U", "by_quantity": ["Debye temperature, longitudinal speed of sound, transverse speed of sound: r²SCAN+U, from the elastic constants"], "in_general": "The elastic constants, from strained cells in the ground state's own method, give the speeds and the Debye temperature. Cahill's model gives the conductivity of a glass, and Slack's formula a rough one for the crystal, with no scattering calculated and the anharmonicity guessed from Poisson's ratio. In our test on 51 measured crystals, with r²SCAN's elastic constants, Slack's was typically off by a factor of 2.6, either way. The ground state's own program gives the stresses. Our own scripts fit the elastic constants to them, and apply the published formulas."}, "values": {"longitudinal_sound_speed_of_a_polycrystal_in_km/s": 6.85, "shear_sound_speed_of_a_polycrystal_in_km/s": 3.56, "Debye_mean_of_the_sound_speeds_in_km/s": 3.98, "highest_sound_speed_in_any_direction_in_km/s": 7.02, "lowest_sound_speed_in_any_direction_in_km/s": 3.22, "acoustic_impedance_of_a_polycrystal_in_MRayl": 36.8, "Debye_temperature_from_the_elastic_constants_in_K": 533, "least_lattice_thermal_conductivity_at_300_K_by_Cahill's_model_in_W/(m_K)": 1.27, "lattice_thermal_conductivity_at_300_K_by_Slack's_formula_in_W/(m_K)": 22.1}, "structure": {"cell": {"a": 4.442}, "sites": [["Mn", "4a", 0, 0, 0], ["O", "4b", 0.5, 0.5, 0.5]], "relaxed_in": "r²SCAN+U (U = 1.7 eV on Mn)", "starting_structure": "a measured one from the Crystallography Open Database"}, "notes_on_the_results": {"notes": ["Sound, from the elastic constants by the DFT code's r²SCAN+U: in a polycrystal 6.85 km/s lengthwise and 3.56 in shear, from a bulk modulus of 161 GPa, a shear modulus of 68.1 GPa and a density of 5.38 g/cm³. Its acoustic impedance is 36.8 MRayl.", "The three waves' speeds in km/s are 6.62, 3.80 and 3.80 along a. Over all directions they range from 3.22 to 7.02.", "Debye temperature: 533 K, from a mean speed of 3.98 km/s, which is over the single crystal's directions and weights the slowest waves most.", "Cahill's model gives 1.27 W/(m K) at 300 K for the conductivity that its lattice would have as a glass, which is roughly the least that it could have.", "Slack's formula gives 22 W/(m K) at 300 K, for 2 atoms in the primitive cell and a Grüneisen parameter of 1.87, which is only guessed from Poisson's ratio, 0.31. No scattering of phonons was calculated."]}, "run_times": {"this_calculation": ["r²SCAN+U relaxation in a fixed cell for the elastic constants, 4 runs (4 atoms, 500 k-points, spin-polarised, 1 step): 4 to 21 s each on 16 vCPUs, summing to 35 s.", "r²SCAN+U relaxation in a fixed cell for the elastic constants (4 atoms, 500 k-points, spin-polarised, 1 step): 5 s on 4 vCPUs (Intel Xeon).", "Together these used 9.7 vCPU-minutes."]}}